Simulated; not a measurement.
{"title": "PH₃(g) → PH₂* + H*, at the two atoms of one dimer (bare Ge and bare Ge) on otherwise Cl-covered Ge(001)-2×1", "sort": "dissociative adsorption", "process": "epitaxy on Ge from the vapour, or its doping, pretreatment or contamination", "equation": "PH₃(g) → PH₂* + H*", "surface": "Cl-covered Ge(001)-2×1: rows of dimers, eight to a cell. Each dangling bond bears Cl, except at the reacting site. The site is the two atoms of one dimer (Ge and Ge), which are bare. What it costs to uncover a site isn't counted. In the equation, * marks a group on the surface.", "molecules": ["phosphine"], "series": [{"series": "dissociative adsorption, as the cover of the other sites changes (reaction: PH₃(g) → PH₂* + H*; crystal: Ge; face: (001)-2×1; at the two atoms of one dimer (bare Ge and bare Ge))", "what_changes": "the cover of the other sites", "here": "Cl"}, {"series": "dissociative adsorption, as the crystal changes (reaction: PH₃(g) → PH₂* + H*; face: (001)-2×1; cover of the other sites: Cl; site: the two atoms of one dimer)", "what_changes": "the crystal", "here": "Ge, at the two atoms of one dimer (bare Ge and bare Ge)"}, {"series": "dissociative adsorption, as the reaction changes (crystal: Ge; face: (001)-2×1; cover of the other sites: Cl; at the two atoms of one dimer (bare Ge and bare Ge))", "what_changes": "the reaction", "here": "PH₃(g) → PH₂* + H*"}], "method": {"slab": "The slab has 7 atomic layers, and was built at the bulk's r²SCAN+rVV10 lattice constants. Its lowest two layers are held, as is the underside's ending of H. The top's reconstruction and cover were chosen, and weren't tested against others. For this record DFT relaxed all but the 64 held atoms of the slab's 158 (Ge₁₁₂H₃₂Cl₁₄), in a periodic cell of 16.00 by 16.00 Å at 90° (2.56 nm²) that is 25 Å high.", "dft": "Plane-wave PAW DFT in our DFT code, with a cutoff of 510 eV (around which the plane waves fade out), the single k-point (0.25, 0.25), Gaussian smearing of 0.02 eV and a dipole correction. Each gas is one molecule in a box, at the same cutoff. Structures were converged on r²SCAN+rVV10's own forces, to 0.03 eV/Å unless a doubt says otherwise, by our optimiser, in which a learned potential only chooses the next point. Each energy is then a single point with a search for lower electronic states, magnetic ones included. The values in HSE06-D3(BJ), rev-vdW-DF2 and RPBE are such single points on r²SCAN+rVV10's structures, and not those methods' own minima or saddles. RPBE has no dispersion term, so can put a state that dispersion binds, as it does a large adsorbed molecule, far too high.", "search": "Paths were searched with the potential PET-MAD (PET-MAD-S 1.6, learned from r²SCAN without spin), with D3(BJ) added. From 2 choices of reacting atoms it relaxed 112 poses with the bonds half made, tried to climb from 16 of them to saddles, and drove the bonds from 10 other starts, and found 22 paths, repeats included. 2 of the lowest paths were then tried in DFT. The record gives one that runs downhill from the gas if there is one, and otherwise the lowest, preferring those without side reactions. Each saddle has a negative curvature in DFT, and was followed down on both sides. A lower path, or another reaction altogether, may exist. Any barrier between the gas and the path's start wasn't searched for in DFT.", "clusters": "A value “on a cluster” is the slab's in HSE06-D3(BJ), plus the named method's less HSE06-D3(BJ)'s on H15Ge9P, which is cut from each structure around the reacting atoms, with H on its 12 cut bonds. A gas is its own cluster. Those runs are our DFT code's, all-electron and scalar-relativistic, with the functionals in x2c-TZVPPall with added diffuse functions, and with no counterpoise correction. Whatever the cluster leaves out, such as most of a molecule's binding by dispersion, stays the hybrid's. As a test of the cut, the change from r²SCAN+rVV10 to HSE06-D3(BJ) in the barrier differs by 0.04 eV between cluster and slab, or 4% of that value.", "zero_point_terms": "They are harmonic, from the vibrations of 10 atoms at and around the reacting bonds, with all the others held. Each is for r²SCAN+rVV10's own states, and needn't suit a method whose value is between others.", "warnings": "The optimiser's points go through the program's interface for dynamics, which can warn of a trajectory's energy whenever the search jumps to an unrelated structure. A real change of electronic state at a given structure shows against its single point, and is then listed as a doubt."}, "known_errors": ["This sort of step missed our check against measurements. Against 3 measured activation energies of hydrides' and HCl's sticking on Si(001) and Ge(001), with zero-point terms added and the lowest of our mechanisms for each, r²SCAN+rVV10 was off by 0.33 eV on average (98% of their mean size), and too low in each. On the same structures the error was 0.26 eV (77%) in HSE06-D3(BJ), 0.21 eV (62%) in rev-vdW-DF2, 0.19 eV (57%) in RPBE. An apparent activation energy of sticking is only a rough measure of the saddle's energy from the gas.", "In 94 random steps of this kind, a second search with two to four times the tries found a path more than 0.1 eV lower, or one with no barrier, in 6, where barriers averaged 1.0 eV. Six slower ones hadn't ended, and neither search can find a mechanism that wasn't among its routes.", "On our structures, mostly of non-metals, VASP's single points repeated 133 of r²SCAN+rVV10's barriers to 0.008 eV on average (1% of their mean size), and 159 reaction energies to 0.012 eV (1%). A finer k-mesh moved such values by under 0.01 eV on average (under 1%), and by 0.17 eV at most.", "Energies are electronic ones, extrapolated to no smearing, with no zero-point, thermal or entropy terms and no spin–orbit coupling. They hold for this slab and coverage, and the slab's size wasn't varied for this case."], "reacting_bonds": {"site_and_mechanism": "PH₂ goes to a surface Ge atom and H to the other", "bonds_to_form": ["P159–Ge11", "H160–Ge12"], "bonds_to_break": ["P159–H160"]}, "outcome": "One saddle was found on the path.", "values": [{"quantity": "barrier", "definition": "The energy of the saddle less that of the path's start.", "eV": {"r²SCAN+rVV10": 1.02, "HSE06-D3(BJ)": 1.14, "rev-vdW-DF2": 1.15, "RPBE": 1.14, "ωB97M-V on a cluster": 1.4}, "agreement": "The slab's 3 methods with dispersion span 0.13 eV, or 13% of r²SCAN+rVV10's value.", "zero_point_term_to_add_eV": {"r²SCAN+rVV10": -0.11}}, {"quantity": "saddle's energy from the gas", "definition": "The energy of the saddle less that of the reactants apart. It's negative where the saddle lies below the gas's level.", "eV": {"r²SCAN+rVV10": -0.48, "HSE06-D3(BJ)": -0.48, "rev-vdW-DF2": -0.17, "RPBE": 0.35, "ωB97M-V on a cluster": -0.12}, "agreement": "The slab's 3 methods with dispersion agree on the sign, and span 0.31 eV, or 65% of r²SCAN+rVV10's value. RPBE, without dispersion, has the opposite sign to r²SCAN+rVV10.", "zero_point_term_to_add_eV": {"r²SCAN+rVV10": -0.02}}, {"quantity": "reverse barrier", "definition": "The energy of the saddle less that of the path's end.", "eV": {"r²SCAN+rVV10": 1.29, "HSE06-D3(BJ)": 1.35, "rev-vdW-DF2": 1.18, "RPBE": 1.24, "ωB97M-V on a cluster": 1.7}, "agreement": "The slab's 3 methods with dispersion span 0.17 eV, or 13% of r²SCAN+rVV10's value.", "zero_point_term_to_add_eV": {"r²SCAN+rVV10": -0.06}}, {"quantity": "adsorption energy", "definition": "The energy of the path's start less that of the reactants apart. It's negative where the gas binds. In that state Ge11–P159 formed already, though none of the step's bonds has parted. Only places near the reacting sites were searched.", "eV": {"r²SCAN+rVV10": -1.5, "HSE06-D3(BJ)": -1.61, "rev-vdW-DF2": -1.32, "RPBE": -0.79, "ωB97M-V on a cluster": -1.52}, "agreement": "The slab's 3 methods with dispersion agree on the sign, and span 0.29 eV, or 19% of r²SCAN+rVV10's value. RPBE, without dispersion, has the same sign as r²SCAN+rVV10.", "zero_point_term_to_add_eV": {"r²SCAN+rVV10": 0.1}}, {"quantity": "reaction energy", "definition": "The energy of the path's end less that of the reactants apart. It's negative where the step releases energy. The product is the minimum in which this path ends, and may not be the lowest.", "eV": {"r²SCAN+rVV10": -1.77, "HSE06-D3(BJ)": -1.83, "rev-vdW-DF2": -1.35, "RPBE": -0.9, "ωB97M-V on a cluster": -1.81}, "agreement": "The slab's 3 methods with dispersion agree on the sign, and span 0.48 eV, or 27% of r²SCAN+rVV10's value. RPBE, without dispersion, has the same sign as r²SCAN+rVV10.", "zero_point_term_to_add_eV": {"r²SCAN+rVV10": 0.05}}], "rate_constants": {"about": "log₁₀ of rates in s⁻¹ over one saddle at one site, by harmonic transition-state theory. Each takes its method's energies, and r²SCAN+rVV10's quantum vibrations of the atoms that the zero-point terms cover, with those under 50 cm⁻¹ raised to that. The spread is that of the methods with dispersion. It isn't the whole error, since tunnelling, other paths, anharmonic motion and the other atoms' entropy are left out. None is given where a barrier is too low for the theory, or from a molecule that the method binds by under 3kT. They haven't been checked against measurements, and aren't rates of growth or etching.", "tables": [{"of": "From the gas over the saddle. It's for a free site and an ideal gas at 1 Torr, and holds while adsorbed molecules mostly desorb again. None is given where they would mostly fill the site.", "rates": [{"celsius": 400, "log10_per_second": {"r²SCAN+rVV10": null, "HSE06-D3(BJ)": null, "rev-vdW-DF2": 3.0, "RPBE": -0.8, "ωB97M-V on a cluster": null}}, {"celsius": 500, "log10_per_second": {"r²SCAN+rVV10": null, "HSE06-D3(BJ)": null, "rev-vdW-DF2": 2.9, "RPBE": -0.4, "ωB97M-V on a cluster": 2.6}}]}, {"of": "From the path's start over the saddle. The molecule can desorb instead, so this doesn't rank gases by how readily they react.", "rates": [{"celsius": 300, "log10_per_second": {"r²SCAN+rVV10": 4.1, "HSE06-D3(BJ)": 3.1, "rev-vdW-DF2": 3.0, "RPBE": 3.1, "ωB97M-V on a cluster": 0.8}, "spread_in_decades": 3.3}, {"celsius": 400, "log10_per_second": {"r²SCAN+rVV10": 5.3, "HSE06-D3(BJ)": 4.5, "rev-vdW-DF2": 4.4, "RPBE": 4.5, "ωB97M-V on a cluster": 2.5}, "spread_in_decades": 2.8}, {"celsius": 500, "log10_per_second": {"r²SCAN+rVV10": 6.2, "HSE06-D3(BJ)": 5.5, "rev-vdW-DF2": 5.4, "RPBE": 5.5, "ωB97M-V on a cluster": 3.8}, "spread_in_decades": 2.4}]}, {"of": "Backwards from the path's end over the saddle.", "rates": [{"celsius": 300, "log10_per_second": {"r²SCAN+rVV10": 1.6, "HSE06-D3(BJ)": 1.1, "rev-vdW-DF2": 2.6, "RPBE": 2.0, "ωB97M-V on a cluster": -2.0}, "spread_in_decades": 4.6}, {"celsius": 400, "log10_per_second": {"r²SCAN+rVV10": 3.2, "HSE06-D3(BJ)": 2.8, "rev-vdW-DF2": 4.0, "RPBE": 3.6, "ωB97M-V on a cluster": 0.2}, "spread_in_decades": 3.8}, {"celsius": 500, "log10_per_second": {"r²SCAN+rVV10": 4.4, "HSE06-D3(BJ)": 4.0, "rev-vdW-DF2": 5.1, "RPBE": 4.7, "ωB97M-V on a cluster": 1.8}, "spread_in_decades": 3.3}]}]}, "states": {"about": "All of these are r²SCAN+rVV10's, unless a key names another method. An atom's number is its place in the cell, and a bonded neighbour is any atom within about 1.3 times the sum of the covalent radii, which at a saddle can be a mere contact. Energies count from the surface before the step, with any arriving gas far away. An imaginary wavenumber is from DFT's curvature along a direction that the optimiser's model gave, so its size is a lower limit. Stiff vibrations are the harmonic ones above 1300 cm⁻¹, of the atoms around the reacting bonds alone. Bader's charges are left out where their basins were doubtful, and on a slab with covalent bonds between like atoms, where their signs can mislead. Löwdin's are on another scale, and are too positive by the electrons that their orbitals miss, as their mean shows. A slab's gap and edges are those of the whole thin slab at its k-points, surface states and underside included, so they aren't the material's own. Those points omit Γ, so they can overstate even the slab's gap, and serve only to compare states. Where a molecule has no bound empty level, its LUMO is a state of its box. The dipole is the whole cell's, and is positive where its positive end is on top.", "in_order": [{"state": "the surface before the step", "is": "a minimum", "bonded_neighbours_Å": {"Ge11": "Ge23 2.43, Ge27 2.44, Ge12 2.53", "Ge12": "Ge11 2.53, Ge28 2.53, Ge24 2.53"}, "loewdin_charges_e": {"Ge11": 0.26, "Ge12": 0.01, "mean of all atoms": 0.03}, "gap_eV": {"r²SCAN+rVV10": 1.1, "HSE06-D3(BJ)": 1.51}, "band_edges_from_the_vacuum_eV": {"r²SCAN+rVV10": {"highest_filled": -6.46, "lowest_empty": -5.36}, "HSE06-D3(BJ)": {"highest_filled": -6.7, "lowest_empty": -5.19}}, "dipole_e_Å": -1.9}, {"state": "the arriving gas", "is": "a molecule of PH₃", "lengths_Å": {"P159–H160": 1.42}, "stiff_vibrations_per_cm": [2395, 2403, 2405], "bonded_neighbours_Å": {"P159": "H160 1.42, H161 1.42, H162 1.42", "H160": "P159 1.42"}, "loewdin_charges_e": {"P159": 0.06, "H160": 0.04, "mean of all atoms": 0.05}, "homo_lumo_gap_eV": {"r²SCAN+rVV10": 6.77, "HSE06-D3(BJ)": 6.92}}, {"state": "the path's start", "is": "a minimum", "energy_eV": -1.5, "lengths_Å": {"P159–Ge11": 2.39, "H160–Ge12": 3.94, "P159–H160": 1.4}, "stiff_vibrations_per_cm": [2441, 2471, 2493], "bonded_neighbours_Å": {"Ge11": "P159 2.39, Ge23 2.46, Ge27 2.47, Ge12 2.59", "Ge12": "Ge28 2.53, Ge24 2.53, Ge11 2.59", "P159": "H160 1.40, H162 1.41, H161 1.41, Ge11 2.39", "H160": "P159 1.40"}, "loewdin_charges_e": {"Ge11": 0.05, "Ge12": -0.04, "P159": 0.47, "H160": 0.1, "mean of all atoms": 0.03}, "gap_eV": {"r²SCAN+rVV10": 1.69, "HSE06-D3(BJ)": 2.08}, "dipole_e_Å": -1.43}, {"state": "the saddle", "is": "a saddle", "energy_eV": -0.48, "lengths_Å": {"P159–Ge11": 2.34, "H160–Ge12": 1.9, "P159–H160": 1.67}, "angles_deg": {"H160–P159–Ge11": 83, "P159–H160–Ge12": 122}, "imaginary_wavenumber_per_cm": 891, "stiff_vibrations_per_cm": [2340, 2447], "bonded_neighbours_Å": {"Ge11": "P159 2.34, Ge23 2.43, Ge27 2.43, Ge12 2.53", "Ge12": "H160 1.90, Ge24 2.47, Ge28 2.47, Ge11 2.53", "P159": "H162 1.41, H161 1.42, H160 1.67, Ge11 2.34", "H160": "P159 1.67, Ge12 1.90"}, "loewdin_charges_e": {"Ge11": 0.05, "Ge12": -0.04, "P159": 0.26, "H160": 0.07, "mean of all atoms": 0.03}, "gap_eV": {"r²SCAN+rVV10": 1.69, "HSE06-D3(BJ)": 2.08}, "dipole_e_Å": -1.59}, {"state": "the path's end", "is": "a minimum", "energy_eV": -1.77, "lengths_Å": {"P159–Ge11": 2.32, "H160–Ge12": 1.53, "P159–H160": 3.79}, "stiff_vibrations_per_cm": [2092, 2373, 2384], "bonded_neighbours_Å": {"Ge11": "P159 2.32, Ge23 2.45, Ge27 2.46, Ge12 2.50", "Ge12": "H160 1.53, Ge28 2.44, Ge24 2.44, Ge11 2.50", "P159": "H161 1.42, H162 1.42, Ge11 2.32", "H160": "Ge12 1.53"}, "loewdin_charges_e": {"Ge11": 0.12, "Ge12": 0.12, "P159": 0.07, "H160": 0.02, "mean of all atoms": 0.03}, "gap_eV": {"r²SCAN+rVV10": 1.75, "HSE06-D3(BJ)": 2.15}, "dipole_e_Å": -1.81}]}, "structures": {"about": "Positions in Å of the reacting groups and the atoms that hold them, with the vacuum along +z. The slab is periodic in its plane, so two bonded atoms may be printed a cell apart. The minima and saddles are r²SCAN+rVV10's.", "the path's start": "Ge11 8.96 7.98 15.25; Ge12 11.49 8.00 15.84; Ge23 8.12 6.02 14.02; Ge24 11.89 6.17 14.13; Ge27 8.10 9.97 14.07; Ge28 11.88 9.83 14.14; P159 7.87 7.87 17.37; H160 8.55 7.08 18.30; H161 6.55 7.38 17.41; H162 7.76 9.12 18.01", "the saddle": "Ge11 8.84 7.99 15.22; Ge12 11.35 7.99 15.57; Ge23 8.09 5.99 14.05; Ge24 11.89 6.09 14.10; Ge27 8.09 10.00 14.08; Ge28 11.91 9.91 14.12; P159 8.93 7.88 17.55; H160 10.56 7.67 17.28; H161 7.80 7.41 18.28; H162 8.95 9.24 17.92", "the path's end": "Ge11 8.76 7.99 15.43; Ge12 11.26 8.00 15.37; Ge23 8.12 6.04 14.09; Ge24 11.90 6.03 14.07; Ge27 8.11 9.95 14.10; Ge28 11.89 9.97 14.07; P159 8.14 7.83 17.67; H160 11.83 8.00 16.79; H161 6.76 8.02 17.40; H162 8.38 9.21 17.88"}, "run_times": ["relaxations with the learned potential PET-MAD and D3(BJ) (158 atoms): 47 s on 8 vCPUs (AMD EPYC).", "r²SCAN+rVV10 relaxation in our DFT code, with the learned potential PET-MAD choosing the steps, 4 runs (158 to 162 atoms): 88 to 207 s each on 16 vCPUs (AMD EPYC, Intel Xeon).", "r²SCAN+rVV10 single point in our DFT code, with a search for lower electronic states, 7 runs (158 to 162 atoms): 208 to 508 s each on 16 vCPUs (AMD EPYC).", "search for the step's paths with the learned potential PET-MAD and D3(BJ) (162 atoms): 5,532 s on 16 vCPUs (AMD EPYC).", "r²SCAN+rVV10 relaxation of a molecule in our DFT code, with the learned potential PET-MAD choosing the steps, 2 runs (4 atoms): 12 to 22 s each on 8 vCPUs (AMD EPYC).", "r²SCAN+rVV10 single point of a molecule in our DFT code, with a search for lower electronic states (4 atoms): 16 s on 8 vCPUs (AMD EPYC).", "r²SCAN+rVV10 search for saddles and their ends in our DFT code, with the learned potential PET-MAD choosing the steps (162 atoms): 1,797 s on 16 vCPUs (AMD EPYC).", "rev-vdW-DF2 single point of a molecule in our DFT code, with a search for lower electronic states (4 atoms): 9 s on 8 vCPUs (AMD EPYC).", "RPBE single point of a molecule in our DFT code, with a search for lower electronic states (4 atoms): 6 s on 8 vCPUs (AMD EPYC).", "HSE06-D3(BJ) single point of a molecule in our DFT code, with a search for lower electronic states (4 atoms): 10 s on 8 vCPUs (AMD EPYC).", "rev-vdW-DF2 single point in our DFT code, with a search for lower electronic states (158 atoms): 137 s on 16 vCPUs (AMD EPYC).", "RPBE single point in our DFT code, with a search for lower electronic states (158 atoms): 154 s on 16 vCPUs (AMD EPYC).", "HSE06-D3(BJ) single point in our DFT code, with a search for lower electronic states (158 atoms): 36 s on one H200.", "rev-vdW-DF2 single points on 3 structures in our DFT code, with a search for lower electronic states (162 atoms): 934 s on 16 vCPUs (AMD EPYC).", "RPBE single points on 3 structures in our DFT code, with a search for lower electronic states (162 atoms): 769 s on 16 vCPUs (AMD EPYC).", "HSE06-D3(BJ) single points on 3 structures in our DFT code, with a search for lower electronic states (162 atoms): 105 s on one H200.", "r²SCAN+rVV10 force constants by finite differences in our DFT code, 4 runs (158 to 162 atoms): 738 to 3,145 s each on 16 vCPUs (AMD EPYC, Intel Xeon).", "r²SCAN+rVV10 force constants by finite differences in our DFT code (4 atoms): 36 s on 8 vCPUs (AMD EPYC).", "single points of a molecule or a capped cluster in HSE06-D3(BJ), ωB97M-V, r²SCAN+rVV10, in a triple-zeta basis, in our DFT code, 2 runs (4 to 21 atoms): 3 to 55 s each on 8 vCPUs (AMD EPYC).", "single points of a molecule or a capped cluster in HSE06-D3(BJ), ωB97M-V, r²SCAN+rVV10, in a triple-zeta basis, in our DFT code, 3 runs (25 atoms): 53 to 61 s each on 16 vCPUs (AMD EPYC)."]}